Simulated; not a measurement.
{"conductor": "CuAl2 (θ phase)", "boundary": "(112)[1-10] symmetric tilt boundary", "disorientation_deg": 59, "guest": "Ru in place of Cu", "series": ["The resistance that guests add to the (112)[1-10] symmetric tilt boundary of CuAl2 (θ phase)", "The resistance that Ru adds to conductors' grain boundaries"], "method": "Landauer transmission at zero bias between two semi-infinite perfect crystals, from plane-wave PAW DFT in our DFT code, in r²SCAN, PBEsol and LAK (the meta-GGA of Lebeda, Aschebrock and Kümmel), all on one structure. The junction's potential comes from a slab of 275 atoms, with about 15 Å or more of each crystal, k-points that span 38 Å or more, a Gaussian smearing of 0.1 eV and no search for lower electronic states. Each crystal's potential comes from a bulk run of its own. The plane waves fade out smoothly around 450 eV in r²SCAN, 360 eV in PBEsol and 570 eV in LAK. The conductance per area, G, is averaged over the electrons' energies at 300 K, with the atoms at rest, and is summed over 424 inequivalent k-points in r²SCAN, which the program refined. With G₁ and G₂ the perfect crystals' ballistic conductances, the specific resistance is 1/G − (1/G₁ + 1/G₂)/2, a formula that takes the arriving electrons' directions to be randomised. 1 fΩ m² is 10⁻¹⁵ Ω m². Those sizes and methods are of the cell with 1.21 guests per nm². The clean boundary has the same cutoffs, in its own repeat.", "structure_found_by": "The clean boundary is flat, ordered and at 0 K. 14,672 trials on interatomic potentials, ranked by the learned potential PET-MAD, proposed its forms, at the crystal's own composition. r²SCAN relaxed the best in a periodic bicrystal, whose boundaries are about 12 Å apart, and this is the lowest that ended soundly, or the simplest that ties with it. It was then set between two perfect crystals at r²SCAN's lattice, which were held at the offset of that bicrystal's grains, and r²SCAN relaxed the 18 Å between them again, in a slab with about 7 Å or more of each. At 1.21 guests per nm², a learned potential proposed the guest's sites, r²SCAN relaxed 7 of them, and the lowest sound one was taken. Every cell was relaxed as a bicrystal with guests at one of its two boundaries, whose grains could part and slide, and then between perfect crystals as the clean one was. The guests are an ordered array, and not a random one. The dilute guest had no moment over 0.1 μB, so no cell has spin.", "tests": "On 15 ordered grain boundaries in 11 conductors, 25 Å of each crystal in the slab changed the resistance by at most 0.5%. Relaxing a region about 10 Å thicker around each of those boundaries changed its resistance by at most 2%. As a second code, SIESTA with TBtrans repeated 200 of our smaller ordered boundaries in PBEsol, on the same structures and by the same formula. Of those, 95 had a guest, and 183 were drawn at random. It gave no result on 2 more. Our DFT code's whole resistance differed from SIESTA's by a median 1.3%, and by at most 20%. In seven null tests, in which the guest was the host's own atom in a shaken supercell, the resistance came within 1.5% of the clean boundary's, and our margin for a real change is twice that. Without the refined run, what the guests add in the main method moved by a median 0.2% of the clean boundary's resistance, and by at most 3%, in 51 cells of 19 cases. A null test at copper's coherent twin was then 3.6% off, so without that run the margin is 7% at a boundary that reflects under a tenth.", "lab_check": "We found no usable measurement of what a known amount of an impurity adds to a boundary's resistance. On elemental metals' clean boundaries this method missed its lab check, as in earlier studies, since real polycrystals resisted up to several times as much.", "doubts": ["Some of these results are doubtful; see the notes after them."], "the_dilute_site": {"about": "In r²SCAN, PBEsol and RPBE, on r²SCAN's structures, scaled to each method's lattice, at a fixed length and at 0 K. A negative energy favours the boundary over the guest's lowest such site in the bulk. In 20 tests, twice the area moved such an energy by about 0.04 eV on average (3 to 6% of the mean size), and by 0.2 eV at most. The lab check above isn't of these energies.", "sort": "in place of Cu", "distance_from_the_boundary's_plane_A": 1.57, "segregation_energy_eV": {"r²SCAN": -0.9, "PBEsol": -0.84, "RPBE": -0.82}}, "by_coverage": [{"guests_per_nm2": 1.21, "guests'_spacing_along_their_rows_and_between_those_A": [9.8, 8.5], "doubts": ["Some of these results are doubtful; see the notes after them."], "results": {"r²SCAN": {"specific_resistance_fOhm_m2": 0.724, "conductance_per_fOhm_m2": 0.5781, "perfect_crystal's_ballistic_conductance_per_fOhm_m2": 0.994, "percent_of_channels_reflected": 41.9, "program's_estimate_of_the_k_sum's_error_in_the_conductance_percent": 0.9}, "PBEsol": {"specific_resistance_fOhm_m2": 0.644, "conductance_per_fOhm_m2": 0.6186, "perfect_crystal's_ballistic_conductance_per_fOhm_m2": 1.03, "percent_of_channels_reflected": 39.8, "program's_estimate_of_the_k_sum's_error_in_the_conductance_percent": 0.8}, "LAK": {"specific_resistance_fOhm_m2": 0.755, "conductance_per_fOhm_m2": 0.5614, "perfect_crystal's_ballistic_conductance_per_fOhm_m2": 0.974, "percent_of_channels_reflected": 42.4, "program's_estimate_of_the_k_sum's_error_in_the_conductance_percent": 0.9}}, "clean_boundary's_specific_resistance_fOhm_m2": {"r²SCAN": 0.588, "PBEsol": 0.516, "LAK": 0.612}, "added_resistance_fOhm_m2": {"r²SCAN": 0.136, "PBEsol": 0.128, "LAK": 0.142}, "added_as_percent_of_the_clean": {"r²SCAN": 23, "PBEsol": 25, "LAK": 23}, "agreement": "All 3 methods with a value have it raise the resistance, by 23% to 25%.", "in_r²SCAN": {"guest's_neighbours_within_1.25_times_its_shortest_bonds_A": {"Al": [2.47, 2.47, 2.49, 2.52, 2.53, 2.59, 2.6, 2.63, 2.65], "Cu": [2.61]}, "widening_over_the_clean_boundary_A": 0.02, "grains'_slide_from_the_start_A": 0.05, "largest_change_in_a_distance_under_3.5_A_from_the_start_A": 0.04, "guest's_Bader_charge_e": "left out, as the program doubted its basins"}, "notes_on_the_results": {"doubts": ["In r²SCAN and PBEsol and LAK this cell or the clean one lacks the second, refined self-consistent run, so their difference is less sure.", "In the transmission's longer slab r²SCAN leaves a force of 0.11 eV/Å on a relaxed atom."]}}], "the_boundary": {"about": "In r²SCAN, for the clean boundary in the periodic bicrystal. A bond joins unlike atoms within 3.2 Å. An atom is disturbed if its neighbours lie, as a root mean square, over a tenth of the shortest bond from their places in either grain. So small an energy is sensitive to the k-points. ", "lattice_constants_A": [6.001, 6.001, 4.8], "energy_J_m2": 0.232, "excess_volume_A3_per_A2": 0.06, "repeat's_area_A2": 82.8, "the_boundary's_plane_is": "no mirror or glide plane", "disturbed_atoms_per_nm2": 41.1, "net_bonds_missing_per_nm2": -7.3, "shortest_distances_A": {"bicrystal": {"Al–Al": 2.61, "Al–Cu": 2.39, "Cu–Cu": 2.39}, "bulk": {"Al–Al": 2.7, "Al–Cu": 2.56, "Cu–Cu": 2.4}}}, "structure_at_1.21_guests_per_nm2": {"guest's_place_among_the_atoms_between_counted_from_0": 58, "repeat_in_the_plane_A": [[8.4873, 4.8752, 0.0], [0.0, 9.7504, 0.0]], "lower_crystal": {"fills_the_heights_below_A": 3.464, "vectors_A": [[0.0, 4.8752, 0.0], [-8.4873, 0.0, 0.0], [4.2436, -1.1814, 2.089]], "atoms_A": [["Cu", 3.229, 4.833, 5.886], ["Cu", 3.229, 3.652, 7.975], ["Al", 1.107, 8.447, 6.551], ["Al", 5.35, 4.913, 7.309], ["Al", 3.999, 7.271, 5.886], ["Al", 2.458, 6.089, 7.975]]}, "atoms_between_A": [["Cu", 3.227, 10.892, 3.791], ["Al", 2.463, 3.58, 3.79], ["Cu", 3.229, 6.014, 3.798], ["Al", 2.461, 8.452, 3.79], ["Cu", 7.473, 10.897, 3.781], ["Al", 8.243, 13.335, 3.779], ["Cu", 7.477, 6.022, 3.779], ["Al", 8.244, 8.463, 3.775], ["Al", 5.35, 4.762, 4.454], ["Al", 5.347, 9.639, 4.449], ["Al", 1.11, 6.111, 5.211], ["Al", 1.11, 1.234, 5.215], ["Cu", 7.467, 9.738, 5.857], ["Al", 6.703, 12.174, 5.871], ["Cu", 7.471, 4.853, 5.859], ["Al", 6.701, 7.291, 5.854], ["Cu", 3.227, 4.837, 5.895], ["Al", 3.991, 7.274, 5.893], ["Cu", 3.229, 9.714, 5.883], ["Al", 3.993, 2.399, 5.886], ["Al", 1.103, 8.454, 6.512], ["Al", 1.104, 3.589, 6.515], ["Al", 5.351, 4.933, 7.291], ["Al", 5.34, 9.812, 7.295], ["Al", 8.262, 6.156, 7.917], ["Cu", 7.476, 8.547, 7.921], ["Al", 8.284, 11.041, 7.922], ["Cu", 7.478, 13.426, 7.959], ["Al", 2.439, 10.979, 7.957], ["Cu", 3.215, 8.511, 7.983], ["Cu", 3.226, 3.652, 7.992], ["Al", 2.463, 6.087, 7.999], ["Al", 5.337, 7.265, 8.598], ["Al", 5.35, 12.159, 8.615], ["Al", 1.11, 8.722, 9.319], ["Al", 1.081, 3.682, 9.343], ["Al", 6.764, 9.902, 9.839], ["Al", 6.763, 4.989, 9.9], ["Al", 3.933, 9.725, 10.009], ["Cu", 3.194, 2.379, 10.096], ["Cu", 7.39, 7.401, 10.111], ["Cu", 3.211, 7.28, 10.127], ["Al", 3.858, 4.794, 10.141], ["Cu", 7.415, 12.292, 10.207], ["Al", 1.057, 6.157, 10.785], ["Al", 1.13, 1.49, 11.221], ["Al", 5.217, 11.63, 11.376], ["Al", 5.36, 6.661, 11.393], ["Al", 0.262, 8.767, 11.838], ["Al", 8.442, 8.777, 11.874], ["Cu", 5.905, 9.134, 11.95], ["Cu", 6.339, 4.086, 12.135], ["Al", 3.201, 8.437, 12.304], ["Cu", 3.105, 6.006, 12.342], ["Al", 3.046, 3.264, 12.392], ["Al", 7.434, 11.166, 12.888], ["Al", 7.386, 6.141, 13.243], ["Cu", 1.122, 7.375, 13.635], ["Ru", 0.976, 2.533, 13.653], ["Cu", 5.203, 7.431, 13.705], ["Cu", 5.249, 12.287, 13.735], ["Al", 4.682, 4.977, 13.886], ["Al", 1.817, 9.955, 13.916], ["Al", 1.619, 4.958, 13.932], ["Al", 4.57, 9.945, 13.938], ["Al", 7.365, 8.715, 14.472], ["Al", 7.387, 13.449, 14.522], ["Al", 3.093, 2.461, 15.142], ["Al", 3.141, 7.299, 15.15], ["Al", 0.223, 1.3, 15.854], ["Cu", 1.03, 8.551, 15.862], ["Cu", 5.269, 8.57, 15.898], ["Al", 0.23, 6.192, 15.927], ["Al", 6.048, 11.054, 15.924], ["Cu", 5.214, 3.685, 15.925], ["Al", 6.018, 6.166, 15.93], ["Cu", 0.99, 3.726, 15.97], ["Al", 3.135, 9.869, 16.554], ["Al", 3.131, 5.014, 16.588], ["Al", 7.381, 13.366, 17.326], ["Al", 7.352, 8.505, 17.367], ["Cu", 0.998, 9.766, 17.956], ["Al", 1.774, 7.326, 17.983], ["Al", 4.471, 7.315, 17.979], ["Al", 1.759, 2.442, 18.008], ["Cu", 0.998, 4.886, 18.017], ["Al", 4.461, 12.189, 17.984], ["Cu", 5.236, 9.76, 17.989], ["Cu", 5.252, 4.872, 18.001], ["Al", 7.358, 11.03, 18.665], ["Al", 7.372, 6.128, 18.651], ["Al", 3.125, 4.8, 19.421], ["Al", 3.113, 9.672, 19.398], ["Cu", 5.245, 6.05, 20.077], ["Al", 6.022, 3.607, 20.089], ["Cu", 5.239, 10.922, 20.079], ["Al", 6.016, 8.486, 20.074], ["Cu", 1.001, 6.059, 20.078], ["Al", 0.228, 3.613, 20.096], ["Cu", 0.996, 1.168, 20.073], ["Al", 0.231, 8.49, 20.073], ["Al", 3.118, 2.416, 20.759], ["Al", 3.122, 7.304, 20.763]], "upper_crystal": {"fills_the_heights_above_A": 21.118, "vectors_A": [[0.0, -4.8752, 0.0], [8.4873, 0.0, 0.0], [-4.2436, 1.1814, 2.089]], "atoms_A": [["Cu", 5.243, 4.861, 17.985], ["Cu", 5.243, 6.042, 20.074], ["Al", 7.365, 1.247, 18.65], ["Al", 3.122, 4.781, 19.408], ["Al", 4.473, 2.423, 17.985], ["Al", 6.014, 3.605, 20.074]]}}, "notes_on_the_results": {"doubts": ["Its disturbed atoms lie in separate layers, or spread over more than 9 Å, so it may include a fault beside the named boundary, and its values are those of the whole.", "Few or none of the search's random starts led straight to this form, so a lower one may well exist."]}, "run_times": ["r²SCAN relaxation between two leads, in our DFT code (179 atoms): 13 s on one H200.", "r²SCAN relaxation of a bicrystal and its third vector, in our DFT code, 2 runs (138 atoms): 69 to 86 s each on 32 vCPUs (AMD EPYC, Intel Xeon).", "r²SCAN relaxation between two leads, in our DFT code (179 atoms): 141 s on 32 vCPUs (AMD EPYC).", "r²SCAN transmission in our DFT code, 2 runs (275 atoms): 2,767 to 11,443 s each on 32 vCPUs (AMD EPYC, Intel Xeon).", "PBEsol transmission in our DFT code (275 atoms): 5,331 s on 32 vCPUs (Intel Xeon).", "LAK transmission in our DFT code (275 atoms): 23,703 s on 32 vCPUs (Intel Xeon).", "PBEsol transmission in our DFT code (275 atoms): 301 s on one H100.", "LAK transmission in our DFT code (275 atoms): 427 s on one H100."]}